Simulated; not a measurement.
{"formula": "Pu3Ga4Al7", "space_group": "C2/m", "property": "magnetic ground state among collinear orders", "method": {"name": "r²SCAN", "program": "dft", "known_error": "On compounds of Ce, Yb and the actinides in our tests, it told rightly whether a magnet has a net moment or is an antiferromagnet in 29 of 41, and gave moments to 30 of 43 that have no magnetic order."}, "notes": ["The moments are spins alone, and a site's is that within a sphere whose radius is about 0.4 of its atom's shortest bond.", "A label such as Pu1 counts that element's sites, in the structure's order.", "The values with spin–orbit coupling rest on a further run, with no atom moved and the spins started along c. All the others leave it out. A small change in an actinide's spin doesn't show that the coupling matters little.", "A partly filled 5f shell has several states in r²SCAN, and a calculation can end in one that is up to 0.1 eV per atom above the lowest, with another gap and another ranking of the magnetic orders. In our tests, r²SCAN's volumes for metals with moments on plutonium ran from 6% too small to 10% too large.", "The moments on plutonium are the spins alone, without the orbital moment, which opposes the spin and is usually as large or larger. The real moments on plutonium, and their order, may be quite different, and in many such metals they vanish. With five 5f electrons plutonium's real moment is about 1 μB at most, and with six it is zero, so a larger spin here doesn't mean a larger real moment.", "DFT can miss strong correlation in the 5f bands of plutonium, so the real states at the Fermi level may be quite different.", "r²SCAN can give a metal moments that are too large, or that the real one lacks, and can choose the wrong order."], "caution": "Some of these results are doubtful; see the notes after them.", "structure": {"cell": {"a": 15.882, "b": 4.238, "c": 9.85, "beta": 126.94}, "sites": [["Pu", "2a", 0, 0, 0], ["Pu", "4i", 0.3173, 0, 0.3136], ["Ga", "4i", 0.1309, 0, 0.8547], ["Ga", "4i", 0.3408, 0, 0.7233], ["Al", "2c", 0, 0, 0.5], ["Al", "4i", 0.1518, 0, 0.4226], ["Al", "4i", 0.3308, 0, 0.9703], ["Al", "4i", 0.4951, 0, 0.7067]], "relaxed_in": "r²SCAN", "starting_structure": "a calculated one from the Alexandria database"}, "values": {"magnetic_order": "antiferromagnetic", "kind_of_order_is_decided_in_this_method": true, "net_moment_μB_per_formula_unit": 0.0, "site_moments_μB": {"Pu1": [5.15, -5.15], "Pu2": [5.08, -5.08]}, "with_spin_orbit": {"sizes_of_spin_moments_μB": {"Pu": 4.86}}, "without_it_on_the_same_k_points": {"sizes_of_spin_moments_μB": {"Pu": 5.1}}, "list_of_orders": [{"order": "the ground state's order (spins opposed in all of the Pu1–Pu2 pairs at 4.05 Å, all of the Pu1–Pu1 pairs at 4.22 Å, all of the Pu2–Pu2 pairs at 4.68 Å and half at 5.59 Å)", "energy_meV_per_magnetic_atom": -10.8}, {"order": "parallel spins", "energy_meV_per_magnetic_atom": 0}, {"order": "spins opposed in all of the Pu1–Pu2 pairs at 4.05 Å, all of the Pu1–Pu1 pairs at 4.22 Å, none of the Pu2–Pu2 pairs at 4.68 Å and half at 5.59 Å", "energy_meV_per_magnetic_atom": 2.4}]}, "ground_state": {"method": "r²SCAN", "program": "dft", "energy_above_hull_meV_per_atom": 0}, "notes_on_the_results": {"notes": ["By their coarse meshes of k-points, the list's energies can be several meV off.", "Spins are opposed in all of the Pu1–Pu2 pairs at 4.03 Å and in all of the Pu1–Pu1 pairs at 4.24 Å. The spins form alternating (110) layers, 1.3 to 1.5 Å apart.", "This is the lowest state found from 13 collinear starts. The list's distances and energies, per Pu, are from rougher runs with fewer k-points, on the structure relaxed from parallel spins. With the two compared states relaxed and with the full k-points, this state lies 17.4 meV per Pu below parallel spins. The list leaves out further states, from +8.2 up.", "Spin–orbit coupling takes the ground state's density of states at the Fermi level from 0.54 to 0.71 per eV per atom. So large a change may come from a sharp peak, and is then unreliable."]}}